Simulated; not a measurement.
{"formula": "Sn3(BF4)F5", "space_group": "P2_1/c", "property": "point defect", "of": {"defect": "B vacancy"}, "method": {"name": "r²SCAN+rVV10 supercell at one k-point, searched from several starting structures in PBEsol, corrected for its size, and set against HSE06's band edges", "program": "VASP 6.6.1, with our DFT code for the band edges and the permittivity, and pydefect 0.10.1 for the correction"}, "notes": ["Charges from +1 to −3 were calculated, in a supercell of 104 atoms whose images lie 12.4 Å apart. There, at one mean-value k-point, away from Γ, VASP relaxed 19 defect structures with PBEsol, and then, with r²SCAN+rVV10, the best at each charge that the defect held. A relaxation stops, often at its first step in the second functional, once it is predicted to gain under 4 meV more in the first or 8 meV in the second, and that gain is counted. One that runs out of steps may have up to 50 meV left. The size correction (after Kumagai and Oba) uses a static permittivity of 11.6 to 18.6 by axis.", "Only the nearest neighbours are listed, so longer bonds may be left out.", "The remaining notes are on the crystal's structure and ground state.", "The gap of a halide in r²SCAN+rVV10 is typically 25 to 35% too narrow, by our tests."], "caution": "Some of these results are doubtful; see the notes after them.", "structure": {"cell": {"a": 9.929, "b": 7.467, "c": 10.668, "beta": 98.03}, "sites": [["Sn", "4e", 0.0555, 0.1576, 0.1805], ["Sn", "4e", 0.2132, 0.6371, 0.0604], ["Sn", "4e", 0.3228, 0.1094, 0.9415], ["B", "4e", 0.4154, 0.5936, 0.8038], ["F", "4e", 0.0489, 0.6115, 0.9066], ["F", "4e", 0.0699, 0.7317, 0.1732], ["F", "4e", 0.18, 0.1249, 0.773], ["F", "4e", 0.1708, 0.5895, 0.4753], ["F", "4e", 0.1872, 0.2742, 0.0176], ["F", "4e", 0.3888, 0.0556, 0.3769], ["F", "4e", 0.3606, 0.5604, 0.6766], ["F", "4e", 0.3479, 0.7434, 0.8458], ["F", "4e", 0.4467, 0.1272, 0.6868]], "relaxed_in": "r²SCAN+rVV10", "starting_structure": "a measured one from the Crystallography Open Database"}, "values": {"stable_charges": null, "transition_levels": null, "formation_energy_with_fermi_level_at_valence_band_top_eV": null, "formation_energy_with_fermi_level_in_mid_gap_eV": null}, "ground_state": {"method": "r²SCAN+rVV10", "program": "our DFT code", "energy_above_hull_meV_per_atom": 0, "magnetic_order": "none"}, "notes_on_the_results": {"notes": ["The band edges are HSE06's, by our DFT code, 5.4 eV apart. Aligned by the mean electrostatic potential, HSE06's valence-band top lies 0.38 eV below r²SCAN+rVV10's, and its conduction-band bottom 0.38 eV above r²SCAN+rVV10's, whose gap is 4.64 eV with the supercell's settings. These values leave out spin–orbit coupling, which narrows the ground state's gap by 0.03 eV. Unless it is said below, a deep level stays put while those edges move, so its depth changes by that edge's shift.", "The defect's levels aren't settled, since at a charge of −1 the whole cell rearranged. Started from the same rearrangement, the perfect supercell gains nothing that matters in PBEsol, so the rearrangement is the defect's own, and reaches too far for this cell.", "The study goes on without counting those runs of the defect, so none of the numbers below is settled. That leaves no calculated state at a charge of −1, though one there may be stable. It may lie far lower, so any formation energy below may be far too high, and any charge beyond those that were calculated is a guess. As the Fermi level rises through the gap, the defect's charge goes from 0 to −1, then −2, then −3. (0/−1) isn't settled: at a charge of 0, a further hole may well be held like the one before it, but this method can't show by how much. (−1/−2) isn't settled: at a charge of −1, a state that holds its hole may be missing. (−2/−3) lies 2.37 eV above the valence-band top and 3.04 eV below the conduction-band bottom: its hole traps itself on a single Sn (one with 4 F neighbours). That comes from the closed shell's own orbital, counted from the band edge, which avoids the self-interaction that spreads such a carrier. This level moves with that edge, so HSE06's shift is no part of its depth. It isn't known whether the defect can turn positive.", "At a charge of −3, one F atom nearby moves 1.3 Å, and then has 3 Sn at 2.28 to 2.45 Å and 3 F at 2.51 to 2.73 Å, while 2 other F atoms move 0.7 to 1.3 Å away from the site. At a charge of −2 the defect has the trapped hole. 52% of its orbital is on one Sn, with 27% in all on two F nearby. The Sn's 4 bonds to F, of 2.12 to 2.32 Å, shorten by between 0.06 and 0.30 Å. The Sn moves 0.21 Å relative to those neighbours.", "Formation energy, not settled: 1.01 eV with the Fermi level in mid-gap (6.34 eV or less at the valence-band top and −7.10 eV at the conduction-band bottom), under the conditions of growth that favour the defect most, with a chemical potential, counted from the element at 0 K, of −2.57 eV for B, in equilibrium with solid Sn₂(BF₄)F₃ from the Materials Project and solid Sn₃F₈ from the Materials Project. Under the conditions that favour it least, it costs 0.99 eV more. Where the energy is below zero, the defect would form until it had moved the Fermi level.", "At a charge of −2 the defect can capture an electron from the conduction-band bottom, which frees 3.04 eV. Its luminescence isn't settled, since its levels aren't, so these numbers are only for information. The atoms then move, by 6.7 amu^½ Å in mass-weighted distance, and give 1.75 eV to phonons, so the emission peaks at 1.29 eV. Of that relaxation, 0.54 eV is the correction for the cell's size, mostly for the ions' polarisation beyond it. The motion and its forces are only those within the cell. By the forces that set off that motion, the phonons' mean energy is 48 meV, and so the Huang–Rhys factor is 36. That makes the band 0.68 eV wide at half its height in the cold, and 0.80 eV at 300 K. The two states' parabolas cross 0.24 eV up, which is the classical barrier to capture without light. Any error in HSE06's gap passes into these energies.", "At a charge of +1 and −1 at least one starting structure didn't settle, or rearranged the whole cell, and is left out. At a charge of −1 or above, the vacancy's holes can bond the anions around it in many ways. So further starting structures brought those anions together, or moved one towards the empty site. The most promising new structures, if any, were also relaxed in r²SCAN+rVV10, and count where it finds them clearly lower. A still lower one isn't ruled out.", "These further numbers aren't settled. A state at a charge of −1 isn't counted, since the whole cell rearranged. If it is counted, then by r²SCAN+rVV10's own states, at −1, −2 and −3, without the trapped one, (−1/−3) lies 2.23 eV above the valence-band top, and the metastable (−1/−2) lies 2.61 eV below the conduction-band bottom. In PBEsol the perfect supercell rearranges too, and falls by 0.53 eV, so a rearranged cell's energy may include a gain that isn't the defect's.", "The test by which the rearrangement is called the defect's own counts from a perfect supercell that had already rearranged with no defect. By PBEsol, that cell's atoms had moved by 0.37 Å in the root mean square, and it had fallen by 0.53 eV (5 meV per atom). So at the search's rough settings the crystal itself isn't stable, and the rearrangement may not be the defect's own.", "The remaining notes are on the crystal's structure and ground state.", "The crystal's relaxation moved far from the starting structure.", "Its volume ends 7% smaller and its cell's a ends 8% shorter than in the measured structure from which it began. The calculation leaves out thermal and zero-point expansion."], "on_the_method": {"known_error": "This sort of defect wasn't checked systematically, but donors' levels deeper than 0.1 eV were 0.4 eV from measured ones on average, and anion vacancies' 0.6 eV; formation energies were 0.5 eV off for Schottky and Frenkel pairs, nearly all in halides, and a like calculation of neutral oxygen vacancies was 0.8 eV off."}}, "run_times": {"this_property": ["Our DFT code, r²SCAN single point, 2 runs (52 atoms): 13 s (18 k-points) and 22 s (54 k-points) on 16 vCPUs (AMD EPYC).", "Our DFT code, r²SCAN single point with band energies, 3 runs (52 atoms, 18 k-points): from 28 s (bands at 34 k-points) to 41 s (bands at 60 k-points) on 16 vCPUs (AMD EPYC), summing to 1.8 min.", "Our DFT code, HSE06 single point with band energies (52 atoms, 8 k-points, bands at 3 k-points): 4.5 min on 32 vCPUs (AMD EPYC).", "Our DFT code, r²SCAN single point with band energies (52 atoms, 24 k-points, bands at 4 k-points): 16 s on 16 vCPUs (AMD EPYC).", "Our DFT code, r²SCAN DFPT Γ-point phonons, permittivity and Born charges with their ground state (52 atoms, 18 k-points, further k-points of its own for the field's response): 4.9 min on 16 vCPUs (AMD EPYC).", "pydefect, finite-size charge corrections, 42 runs: 2 to 6 s each on 4 vCPUs, summing to 1.7 min.", "Its runs, timed or not, include those on the perfect crystal, and any on an element, but not those behind its hull of competing phases."]}}